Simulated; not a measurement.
{"formula": "PdAg7", "space_group": "Fm-3m", "property": "optical response and colour of a metal", "method": {"name": "r²SCAN", "program": "dft", "known_error": "In our tests on 21 metals, its reflectance near 633 nm missed the measured one by 4 percentage points in the median, but by 19 to 28 in copper, TiN and AuAl₂, and in an earlier test by 38 in VN."}, "notes": ["The spectrum is that of independent particles, without local fields or spin–orbit coupling. The free electrons' damping isn't calculated, but taken as 0.1 eV. The transitions between bands are smeared by 0.1 eV, and their lifetimes, which would smooth peaks and dips, are left out.", "A reflectance is a flat surface's at normal incidence, and the colour is that of its mirror reflection in daylight. They and ε are means over polarisations. The film is free-standing and has that mean ε, and the sunlight is AM1.5G. The sphere is far smaller than the wavelength, and a value for a range is a mean over photon energy.", "r²SCAN puts the filled d bands of Ag too high, so any transitions from them begin too low, in a true metal by some tenths of an eV.", "The lowest plasmon is taken as the first energy at which ε₁ rises through zero with an ε₂ under 2, or under 5 if that zero is sharp."], "structure": {"cell": {"a": 8.15}, "sites": [["Pd", "4a", 0, 0, 0], ["Ag", "4b", 0.5, 0.5, 0.5], ["Ag", "24d", 0, 0.25, 0.25]], "relaxed_in": "r²SCAN", "starting_structure": "a calculated one from the Alexandria database"}, "values": {"unscreened_plasma_energy_of_free_electrons_eV": 6.65, "lowest_plasmon_eV": null, "interband_onset_eV": null, "reflectance_percent": {"450 nm": 66, "550 nm": 74, "633 nm": 79, "650 nm": 80}, "permittivity_at_633_nm": {"ε1": -13, "ε2": 7.2}, "interband_ε2": {"0.5 eV": 191, "0.75 eV": 53, "1 eV": 16, "1.25 eV": 6.9, "1.5 eV": 5.1, "2 eV": 6.6, "3 eV": 3.6, "5 eV": 4.2}, "plasmonic_quality_−ε1/ε2_at_633_nm": 1.8, "colour_CIELAB": {"L*": 89, "a*": 0, "b*": 7, "C*": 7}, "sunlight_absorbed_by_an_opaque_piece_percent": 18, "daylight_through_a_10_nm_film_percent": 43, "absorption_of_a_small_sphere_in_water_um2_per_um3": {"400 to 700 nm": 36, "700 to 1350 nm": 1.7}, "mean_interband_ε2_from_800_to_2500_nm": 42}, "ground_state": {"method": "r²SCAN", "program": "dft", "energy_above_hull_meV_per_atom": 0, "magnetic_order": "none"}, "notes_on_the_results": {"notes": ["The mean ε₁ first rises through zero at 7.18 eV, but with an ε₂ of 2.2 that is too damped to count as a plasmon. With such a loss a zero counts only if its width is under a fifth of its energy, and this one's width is 6.61 eV. The mean ε has no plasmon up to 24 eV.", "Up to 8 eV, the mean ε₂ of the transitions between bands has local peaks of 191 at 0.5 eV, 6.6 at 2.0 eV and 4.8 at 3.5 eV. It is already over 1 at 0.3 eV, the lowest energy that is looked at, so no onset is given.", "Between 0.5 and 5 eV, a small sphere of it in water absorbs with its most prominent peak at 3.07 eV, where its cross-section for each volume is 89 μm² per μm³ and ε is −3.3 + 3.7i. The sphere's plasmon needs ε₁ near −3.5 and a small ε₂."]}, "run_times": {"this_property": ["r²SCAN single point with independent-particle optics (8 atoms, 432 k-points, 123 bands, k·p interpolation between the k-points): 45 s on 4 vCPUs (AMD EPYC)."]}}